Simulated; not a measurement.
{"formula": "Ta2VB4", "space_group": "Immm", "property": "plasma frequency and Fermi velocity", "method": {"name": "r²SCAN", "program": "The DFT code and BoltzTraP2 26.3.1", "known_error": "In our tests on 28 metals, its plasma frequencies missed the measured ones by 13% in the median and were mostly too high, most of all in the magnets Fe and FeSn, at 1.7 and 2.6 times the measured."}, "notes": ["BoltzTraP2 interpolated the bands from 484 irreducible k-points. The sums over the Fermi surface are at 300 K, without spin–orbit coupling. The plasma frequency is Drude's, unscreened. All electrons are taken to have one mean free path λ, which isn't calculated. Correlations that make electrons heavier are left out.", "These are the figures of the magnetic order that is given, and can change much with that order."], "caution": "The crystal's structure or ground state is in some doubt; see the notes after the results.", "structure": {"cell": {"a": 3.081, "b": 3.226, "c": 13.823}, "sites": [["Ta", "4i", 0, 0, 0.1836], ["V", "2b", 0, 0.5, 0.5], ["B", "4i", 0, 0, 0.3708], ["B", "4j", 0.5, 0, 0.4383]], "relaxed_in": "r²SCAN", "starting_structure": "a calculated one from the Open Quantum Materials Database"}, "values": {"plasma_frequency_eV": 5.17, "rms_fermi_velocity_1e5_m_per_s": 5.38, "resistivity_times_mean_free_path_1e-16_ohm_m2": 10.7, "lowest_plasma_frequency_eV": 4.83, "highest_plasma_frequency_eV": 5.54, "resistivity_times_mean_free_path_along_best_axis_1e-16_ohm_m2": 8.91, "resistivity_times_mean_free_path_along_worst_axis_1e-16_ohm_m2": 13.0, "spin_polarisation_of_current_percent": -3}, "ground_state": {"method": "r²SCAN", "program": "dft", "energy_above_hull_meV_per_atom": 50, "magnetic_order": "ferromagnetic", "kind_of_order_is_decided_in_this_method": false}, "notes_on_the_results": {"notes": ["The plasma frequency is 5.54 eV along a, 5.11 along b and 4.83 along c, with a root mean square of 5.17.", "The resistivity times λ is 8.91 × 10⁻¹⁶ Ω m² along a, 11.0 along b and 13.0 along c, with a harmonic mean of 10.7.", "The mean plasma frequency is 3.60 eV for the majority spin and 3.71 eV for the minority spin, which add in squares. In these sums the two spins have 0.18 and 0.17 states per eV and atom, with root-mean-square velocities of 5.22 and 5.55 × 10⁵ m/s. With one relaxation time, the current's spin polarisation is 3%, in favour of the minority spin.", "The remaining notes are on the crystal's structure and ground state.", "The magnetic order is undecided, since the lowest states are too close to rank with confidence. DFT often gives a metal weak moments that the real one lacks, so this one's may not be real."]}, "run_times": {"this_property": ["r²SCAN single point with band energies, 3 runs (7 atoms, 1,280 k-points, spin-polarised): from 12 s (bands at 192 k-points) to 14 s (bands at 484 k-points) on 16 vCPUs (AMD EPYC), summing to 39 s.", "BoltzTraP2, band interpolation and Boltzmann transport, 2 runs (7 atoms, 8 bands): 10 s (192 irreducible k-points) and 13 s (484 irreducible k-points) on 4 vCPUs (AMD EPYC).", "Together these used 12 vCPU-minutes."]}}